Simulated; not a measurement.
{"material": "amorphous B₆₈H₂₁C₁₁ at 1.583 g/cm³", "family": "covalent amorphous films", "design": {"base": "B", "second": "C", "second_percent": 11, "third": "H", "third_percent": 21, "fourth": null, "fourth_percent": 0, "packing": 69}, "nominal_atomic_percent": {"B": 68.0, "C": 11.0, "H": 21.0}, "method": "One cell of this glass, which learned potentials quenched from the melt and DFT then relaxed. One cell's values scatter about the glass's. Springs hindered gas molecules from forming while it was hot, and where there is Si they also hinder any O from bonding to C or H. The density is an input. So fast a quench leaves far more dangling bonds than a real film has, and the composition may really crystallise or unmix. VASP then calculated the cells in r²SCAN+rVV10 at one k-point, without spin. A cell counts as relaxed if no force is over 0.15 eV/Å. A learned potential proposes how the ions follow a strain or a field, and directions in which it slides are pinned. That can leave one cell's modulus a fifth too high. The moduli are Voigt's averages, an upper bound. Neighbours are counted within 0.4 Å of the sum of their covalent radii but not across four-membered rings, and their means are over the atoms other than hydrogen. The mean bond length averages each kind of bond's median, and leaves out bonds to hydrogen. The formation energy is from the elements' crystals and molecules, whose runs had their own cutoff and k-meshes, with no correction. The electrons' responses are plain r²SCAN's. The spectrum is of independent electrons on a finer mesh, with the empty bands raised by HSE06's shift. The index is at 633 nm, from ε∞ in a finite field, with that spectrum's dispersion. A defect's absorption can pull a cell's index below √ε∞.", "check_against_measurements": {"summary": "Against measurements on deposited films, at their measured densities, this method's mean error, and its root-mean-square error in a change, were: Young's modulus 15% high and 31% (9 cases, and 4 with no value); index 31% high and 76% (10 cases, and 7 with no value); dielectric constant κ 4% low and 23% (13 cases, and 1 with no value). Over amorphous materials of all sorts, they were 1% high and 2% for 50 bond lengths, and 1% high and 13% for 53 coordination numbers. The index did no better than predicting no change. No formation energy or thermal conductivity was compared.", "properties": {"Young's modulus": {"bar": "missed, with an error in a change of 31%, against a bar of 22% and 143% for predicting no change", "least_change_taken_as_resolved": "37%"}, "dielectric constant κ": {"bar": "missed, with an error in a change of 23%, against a bar of 15% and 40% for predicting no change", "least_change_taken_as_resolved": "27%"}, "mean bond length": {"bar": "missed, with an error in a change of 2.7% among films, against a bar of 2% and 22% for predicting no change", "least_change_taken_as_resolved": "4%"}, "mean coordination number": {"bar": "missed, with an error in a change of 13% (15% among films), against a bar of 10% and 69% for predicting no change", "least_change_taken_as_resolved": "17%"}}, "failed": {"refractive index": "an error in a change of 76%, against a bar of 3.5% and 18% for predicting no change"}}, "caution": "Some of these results are doubtful; see the notes after them.", "atoms_in_the_cell": {"B": 81, "C": 13, "H": 25}, "density_g_per_cm3": 1.583, "mean_coordination": 5.479, "mean_bond_length_angstrom": 1.768, "formation_energy_ev_per_atom": 0.118, "pressure_gpa": -4.51, "bulk_modulus_gpa": 68.522, "shear_modulus_gpa": 56.74, "failures": [], "structure_from_the_learned_potential": {"cubic_cell_side_angstrom": 10.35, "positions_angstrom": {"B": [[3.829, 0.627, 0.661], [7.181, 8.377, 3.258], [5.869, 7.291, 2.436], [3.318, 9.439, 6.807], [0.06, 9.018, 3.298], [9.011, 1.976, 8.572], [0.329, 6.015, 8.107], [4.844, 3.589, 8.586], [4.628, 8.412, 10.09], [8.888, 7.924, 3.415], [2.493, 5.891, 9.646], [1.568, 3.011, 8.112], [6.26, 8.904, 0.037], [4.571, 1.995, 8.497], [3.481, 2.023, 9.998], [8.976, 3.576, 7.873], [3.54, 7.709, 0.929], [4.842, 9.204, 7.303], [2.397, 0.55, 9.926], [0.161, 5.524, 6.464], [1.666, 2.135, 9.842], [0.293, 5.587, 3.41], [5.659, 5.781, 10.28], [6.731, 10.26, 9.308], [7.907, 4.422, 6.659], [10.078, 8.071, 4.83], [6.875, 8.293, 1.543], [3.724, 4.829, 8.026], [9.603, 4.037, 6.242], [6.12, 7.865, 7.716], [3.997, 9.404, 8.838], [0.867, 0.765, 0.495], [8.944, 6.461, 8.585], [10.041, 8.918, 9.193], [9.359, 8.691, 0.499], [5.195, 0.341, 8.421], [6.507, 9.678, 7.607], [4.466, 7.743, 8.306], [4.17, 6.798, 2.297], [8.978, 4.971, 1.014], [9.377, 6.462, 4.341], [9.777, 10.291, 10.279], [1.27, 8.017, 2.329], [1.556, 9.016, 10.163], [0.627, 0.629, 7.196], [7.791, 4.87, 8.406], [5.032, 10.124, 10.12], [1.324, 8.387, 8.562], [3.292, 3.226, 7.94], [7.222, 8.555, 8.919], [3.899, 2.201, 1.387], [9.919, 7.94, 1.922], [0.458, 1.797, 8.496], [1.034, 2.408, 1.162], [7.921, 6.107, 7.175], [3.815, 5.858, 0.885], [0.128, 9.229, 7.404], [5.415, 5.703, 1.71], [7.718, 7.821, 0.256], [1.83, 9.724, 7.39], [3.136, 0.878, 2.33], [8.278, 0.711, 9.443], [9.768, 0.352, 8.524], [5.862, 7.388, 9.401], [0.721, 6.629, 4.709], [1.073, 5.414, 0.895], [6.142, 4.648, 9.096], [1.367, 8.169, 4.135], [4.184, 6.784, 9.826], [9.629, 4.853, 9.025], [9.483, 6.862, 6.967], [1.769, 6.647, 3.356], [8.889, 5.631, 5.779], [2.371, 2.461, 2.309], [3.298, 6.442, 8.233], [2.318, 10.183, 1.207], [2.581, 3.251, 0.664], [6.922, 6.488, 1.203], [0.32, 4.212, 7.687], [9.308, 6.409, 2.596], [1.316, 0.922, 2.205]], "C": [[8.703, 7.883, 9.358], [2.505, 4.903, 0.544], [3.288, 6.25, 3.494], [0.198, 0.293, 3.197], [1.67, 6.8, 8.609], [2.433, 9.672, 8.891], [2.184, 8.563, 1.146], [8.065, 5.573, 1.912], [10.154, 3.185, 0.758], [0.633, 6.478, 2.03], [10.143, 4.562, 0.25], [5.413, 2.446, 1.85], [9.647, 8.362, 6.371]], "H": [[9.215, 2.642, 0.763], [8.645, 8.789, 6.322], [7.656, 4.878, 2.649], [0.208, 1.074, 6.18], [5.615, 4.748, 2.361], [6.395, 7.278, 3.648], [2.315, 3.16, 3.267], [0.39, 4.407, 3.411], [3.415, 5.165, 3.565], [5.93, 1.482, 1.872], [7.223, 10.085, 6.764], [6.725, 6.991, 6.917], [6.978, 3.87, 6.16], [5.487, 2.855, 2.857], [3.682, 0.44, 3.297], [8.263, 1.98, 9.694], [3.628, 6.654, 4.453], [9.879, 3.227, 5.419], [2.269, 8.759, 4.649], [5.972, 3.088, 1.17], [0.389, 0.649, 4.212], [1.208, 5.922, 5.726], [6.708, 9.245, 3.928], [9.577, 0.711, 2.913], [3.305, 4.293, 6.918]]}}, "structure_relaxed_by_dft": {"cubic_cell_side_angstrom": 10.35, "positions_angstrom": {"B": [[3.791, 0.631, 0.61], [7.181, 8.376, 3.286], [5.863, 7.337, 2.455], [3.301, 9.377, 6.758], [0.055, 9.011, 3.312], [8.937, 1.941, 8.577], [0.33, 6.026, 8.138], [4.907, 3.693, 8.378], [4.591, 8.392, 10.095], [8.884, 7.916, 3.438], [2.462, 5.993, 9.761], [1.67, 3.065, 8.08], [6.222, 8.873, 0.065], [4.575, 1.986, 8.491], [3.368, 2.042, 9.93], [9.004, 3.568, 7.904], [3.541, 7.707, 0.935], [4.833, 9.194, 7.284], [2.325, 0.546, 9.937], [0.186, 5.514, 6.462], [1.538, 2.114, 9.891], [0.292, 5.575, 3.38], [5.629, 5.755, 10.264], [6.7, 10.223, 9.328], [7.931, 4.383, 6.667], [10.062, 8.036, 4.838], [6.941, 8.32, 1.546], [3.727, 4.819, 7.722], [9.625, 4.018, 6.25], [6.076, 7.848, 7.723], [3.972, 9.391, 8.841], [0.82, 0.725, 0.561], [8.942, 6.454, 8.592], [9.955, 8.963, 9.222], [9.222, 8.648, 0.549], [5.189, 0.334, 8.438], [6.504, 9.646, 7.63], [4.391, 7.707, 8.267], [4.211, 6.833, 2.336], [9.001, 5.008, 0.925], [9.375, 6.42, 4.335], [9.719, 10.28, 10.33], [1.273, 8.017, 2.352], [1.622, 9.059, 10.194], [0.552, 0.614, 7.206], [7.809, 4.871, 8.432], [4.997, 10.089, 10.137], [1.284, 8.403, 8.583], [3.369, 3.048, 8.214], [7.182, 8.543, 8.915], [3.921, 2.228, 1.319], [9.905, 7.924, 1.934], [0.486, 1.857, 8.457], [1.042, 2.399, 1.243], [7.936, 6.077, 7.175], [3.831, 5.866, 0.941], [0.137, 9.205, 7.388], [5.419, 5.735, 1.714], [7.673, 7.79, 0.239], [1.811, 9.676, 7.397], [3.174, 0.903, 2.291], [8.212, 0.697, 9.501], [9.716, 0.402, 8.575], [5.81, 7.358, 9.399], [0.72, 6.593, 4.706], [1.095, 5.454, 0.886], [6.166, 4.639, 9.053], [1.357, 8.141, 4.157], [4.143, 6.723, 9.821], [9.62, 4.859, 9.046], [9.501, 6.839, 6.975], [1.791, 6.625, 3.375], [8.91, 5.602, 5.775], [2.406, 2.476, 2.314], [3.266, 6.376, 8.293], [2.302, 10.189, 1.216], [2.587, 3.278, 0.671], [6.924, 6.504, 1.175], [0.34, 4.214, 7.706], [9.29, 6.412, 2.596], [1.324, 0.911, 2.25]], "C": [[8.682, 7.881, 9.345], [2.523, 4.909, 0.591], [3.31, 6.236, 3.515], [0.237, 0.286, 3.281], [1.608, 6.817, 8.714], [2.406, 9.7, 8.888], [2.178, 8.566, 1.168], [8.074, 5.563, 1.841], [10.219, 3.176, 0.718], [0.636, 6.491, 2.025], [10.219, 4.555, 0.261], [5.442, 2.514, 1.726], [9.645, 8.335, 6.382]], "H": [[9.301, 2.609, 0.571], [8.631, 8.754, 6.347], [7.694, 4.843, 2.573], [0.108, 1.021, 6.18], [5.688, 4.807, 2.387], [6.402, 7.301, 3.667], [2.372, 3.172, 3.277], [0.37, 4.39, 3.348], [3.461, 5.151, 3.559], [5.98, 1.559, 1.72], [7.214, 10.059, 6.775], [6.734, 6.947, 6.947], [6.994, 3.824, 6.195], [5.532, 2.917, 2.737], [3.768, 0.463, 3.227], [8.135, 2.001, 9.644], [3.617, 6.621, 4.498], [9.914, 3.189, 5.448], [2.248, 8.74, 4.684], [5.96, 3.19, 1.04], [0.48, 0.591, 4.305], [1.242, 5.901, 5.743], [6.704, 9.24, 3.97], [9.617, 0.757, 3.063], [3.57, 4.589, 6.538]]}}, "notes_on_the_results": {"known_limit": "A later test found that the cells of amorphous B₆₈H₂₁C₁₁ at 1.583 g/cm³ (a packing of 69) have partly unmixed. On average, H is 44% of the atoms in a cell's richer half and 5% in the other, where a random mix would give about 27% and 15%. The means over the cells may therefore depend on their size, and needn't be a uniform film's. "}, "run_times": ["melt and quenches on learned NEPs in LAMMPS, and an anneal on PET-MAD-S 1.6, 6 runs (115 to 119 atoms): 3,076 to 7,903 s each on 4 vCPUs (AMD EPYC, Intel Xeon).", "r²SCAN+rVV10 relaxation in VASP, 4 runs (115 to 119 atoms): 449 to 1,268 s each on 16 vCPUs (AMD EPYC, Intel Xeon).", "r²SCAN response to a field in VASP, 2 runs (115 to 119 atoms): 1,119 to 1,744 s each on 16 vCPUs (AMD EPYC).", "r²SCAN+rVV10 force constants in VASP, with no result: 391 s on 16 vCPUs (AMD EPYC).", "r²SCAN+rVV10 elastic constants in VASP, with no result, 2 runs: 353 to 435 s each on 16 vCPUs (AMD EPYC).", "HSE06 levels in VASP, 2 runs (115 to 119 atoms): 63 to 74 s each on 16 vCPUs (AMD EPYC, Intel Xeon).", "r²SCAN optical spectrum in VASP, 2 runs (115 to 119 atoms): 279 to 459 s each on 16 vCPUs (AMD EPYC).", "r²SCAN+rVV10 force constants in VASP (115 atoms): 665 s on 16 vCPUs (AMD EPYC).", "r²SCAN+rVV10 elastic constants in VASP, 2 runs (119 atoms): 570 to 933 s each on 16 vCPUs (Intel Xeon)."]}